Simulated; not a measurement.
{"formula": "Bi3B7O12", "space_group": "P-1", "property": "band gap", "method": {"name": "HSE06, without phonons or spin–orbit coupling, but for the values that name the coupling", "program": "dft", "known_error": "In our tests on 56 compounds of Tl, Pb or Bi, HSE06 without spin–orbit coupling missed the measured gap by 0.5 eV on average, and was usually too wide."}, "notes": ["The change that spin–orbit coupling makes to the gap is from HSE06 made self-consistent with it.", "The gap with the coupling is the one to compare with measurement.", "In our tests on 16 gaps under 4 eV, HSE06 with the coupling was 0.2 eV narrower than measured on average, and it can be 1 eV narrower in an ionic crystal.", "Coordinates of k are in the reciprocal axes of the conventional cell.", "The remaining notes are on the crystal's structure and ground state.", "The ground state's band edges weren't searched for again with spin–orbit coupling, so its gap with that may be too wide. The ground state's two gaps alone don't show whether spin–orbit coupling has inverted the bands."], "structure": {"cell": {"a": 6.963, "b": 9.185, "c": 9.369, "alpha": 96.54, "beta": 104.03, "gamma": 98.04}, "sites": [["Bi", "2i", 0.0163, 0.3427, 0.0107], ["Bi", "2i", 0.1311, 0.053, 0.1821], ["Bi", "2i", 0.3312, 0.7827, 0.2559], ["B", "2i", 0.1377, 0.7134, 0.5123], ["B", "2i", 0.1441, 0.2498, 0.7], ["B", "2i", 0.206, 0.3106, 0.4651], ["B", "2i", 0.2952, 0.5267, 0.7993], ["B", "2i", 0.3176, 0.0646, 0.8604], ["B", "2i", 0.4114, 0.8033, 0.9001], ["B", "2i", 0.4932, 0.6767, 0.6711], ["O", "2i", 0.0064, 0.3365, 0.4182], ["O", "2i", 0.0714, 0.7621, 0.3757], ["O", "2i", 0.1583, 0.1182, 0.7757], ["O", "2i", 0.1986, 0.3889, 0.8155], ["O", "2i", 0.2589, 0.2498, 0.593], ["O", "2i", 0.2704, 0.6559, 0.8815], ["O", "2i", 0.2889, 0.916, 0.8596], ["O", "2i", 0.3255, 0.3382, 0.375], ["O", "2i", 0.3382, 0.7233, 0.5567], ["O", "2i", 0.4144, 0.5348, 0.707], ["O", "2i", 0.447, 0.2099, 0.1888], ["O", "2i", 0.4845, 0.1664, 0.9382]], "relaxed_in": "r²SCAN", "starting_structure": "a calculated one from the Alexandria database"}, "values": {"band_gap_eV": 1.0, "gap_type": "indirect", "valence_top_at": "zone-boundary point k = (0, 0.5, −0.5)", "conduction_bottom_at": "zone-boundary point k = (0.5, 0, −0.5)", "least_direct_gap_eV": 1.32, "least_direct_gap_at": "zone-boundary point k = (0.5, 0, −0.5)", "band_gap_with_spin_orbit_eV": 0.49, "gap_type_with_spin_orbit": "indirect, but nearly direct", "least_direct_gap_with_spin_orbit_eV": 0.5}, "ground_state": {"method": "r²SCAN", "program": "dft", "energy_above_hull_meV_per_atom": 89, "band_gap_eV": 0.65, "band_gap_with_spin_orbit_eV": 0.35, "magnetic_order": "none"}, "run_times": {"this_property": ["HSE06 single point with band energies, 2 runs (44 atoms): 54 s (24 k-points, bands at 6 k-points) and 55 s (18 k-points, bands at 8 k-points) on 32 vCPUs (Intel Xeon).", "HSE06 single point with band energies (44 atoms, 12 k-points, bands at 8 k-points): 57 s on 16 vCPUs (Intel Xeon).", "HSE06+SOC single point with band energies (44 atoms, 18 k-points, bands at 2 k-points): 2.9 min on 32 vCPUs (AMD EPYC).", "Together these used 2.8 vCPU-hours."]}}